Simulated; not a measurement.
{"formula": "BiNiPuO6", "space_group": "P-31c", "property": "electric field gradients and quadrupole couplings", "method": {"name": "r²SCAN+U (U = 2.4 eV on Ni and 1 eV on Pu)", "program": "our DFT code", "known_error": "In our tests on 74 crystals, none a known magnet or with a U, 83 quadrupole couplings lay typically 10% from the measured ones, but small ones can be far off, and in four salts with nearly degenerate d orbitals Fe's Mössbauer splittings were mostly 1.6 to 3 times too large."}, "notes": ["The gradients are for atoms at rest. Vzz is the tensor's principal value of largest size. A coupling is the size of eQVzz/h, for the isotope's tabulated quadrupole moment Q (Stone, IAEA, INDC(NDS)-0833, 2021, and for Bi arXiv:2503.19488). The gradients are calculated with harder PAW data than usual, which can change the gradients at elements other than Bi by about a tenth.", "Spin–orbit coupling is left out, which can move the gradients at and beside Bi and Pu. In our tests it moved some heavy elements' by next to nothing, and Bi's in Bi₂Se₃ by over half.", "The gradient at Ni is less sure than the known error says. In our repeats of gradients over 0.3 × 10²¹ V/m² that passed our other checks, our DFT code's and VASP's sizes differed by over a quarter at 17 of 48 sites of Ni and 12 of 44 of Ir, against 4% of all others.", "The gradients are those of the magnetic state, whose order, uneven filling of the orbitals or slight distortion can give a site a gradient or an asymmetry that the structure's symmetry forbids. Where it makes a site's atoms differ, the largest is given. An NQR line leaves out the hyperfine field of that order, which would split it.", "The remaining notes are on the crystal's structure and ground state.", "The ground state's two gaps alone don't show whether spin–orbit coupling has inverted the bands.", "In our tests on oxides, the gap in r²SCAN with a U missed measured ones by 0.5 eV on average, and was about as often too wide as too narrow.", "With spin–orbit coupling a gap in r²SCAN+U is usually too narrow, unless the bands are inverted, so it needn't be nearer the real one than the gap without.", "r²SCAN+U can choose the wrong magnetic order, or give one to a crystal that really has none."], "caution": "Some of these results are doubtful; see the notes after them.", "values": {"sites": {"Bi": {"Vzz_1e21_V_per_m2": -6.94, "asymmetry": 0.0, "Vzz_axis": "along c", "isotope": "209Bi", "quadrupole_coupling_size_MHz": 70.8, "highest_NQR_line_MHz": 11.8}, "Ni": {"Vzz_1e21_V_per_m2": -1.05, "asymmetry": 0.0, "isotope": "61Ni", "quadrupole_coupling_size_MHz": 4.13, "highest_NQR_line_MHz": 2.06}, "Pu": {"Vzz_1e21_V_per_m2": null}, "O": {"Vzz_1e21_V_per_m2": -5.35, "asymmetry": 0.8, "isotope": "17O", "quadrupole_coupling_size_MHz": 3.31, "highest_NQR_line_MHz": 0.905}}}, "structure": {"cell": {"a": 5.271, "c": 10.139}, "sites": [["Bi", "2b", 0, 0, 0], ["Ni", "2c", "1/3", "2/3", 0.25], ["Pu", "2d", "2/3", "1/3", 0.25], ["O", "12i", 0.0082, 0.36, 0.6393]], "relaxed_in": "r²SCAN+U (U = 2.4 eV on Ni and 1 eV on Pu)", "starting_structure": "a calculated one from the Alexandria database"}, "ground_state": {"method": "r²SCAN+U", "program": "our DFT code", "energy_above_hull_meV_per_atom": 114, "magnetic_order": "antiferromagnetic"}, "notes_on_the_results": {"notes": ["In 10²¹ V/m², Vzz comes out as −1.46 (asymmetry 0.00) at Pu. That isn't given as a value, since the f shell may be partly filled, and this calculation can't be relied on for which of its orbitals are filled.", "By Löwdin's projections, Bi's p orbital along the axis of Vzz holds 0.48 electrons, and the two across it 0.47 each on average. These counts move charge from anions to cations, so they compare only between sites with like neighbours, and to about 0.03 electron. In our tests an imbalance of under 0.2 electron followed the gradient poorly.", "Where the asymmetry is near 1, Vzz's sign and axis say little.", "The remaining notes are on the crystal's structure and ground state.", "The ground state's moments on plutonium are the spins alone, without the orbital moments that spin–orbit coupling brings. The real moments on plutonium, and their order, may be quite different, or they may vanish.", "The electrons with a U may settle in several states, and this is the lowest that a search found in this cell."]}, "run_times": {"this_property": ["Our DFT code, r²SCAN+U single point with electric field gradients (18 atoms, 196 k-points, spin-polarised, 800 eV cutoff): 2.6 min on 16 vCPUs (Intel Xeon).", "Our DFT code, r²SCAN+U single point (18 atoms, 196 k-points, spin-polarised): 53 s on 16 vCPUs (Intel Xeon).", "Together these used 56 vCPU-minutes."]}}